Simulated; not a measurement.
{"material": "amorphous Zn₇₃Al₂₇ oxide", "family": "amorphous oxide semiconductors", "design": {"base": "Zn", "second": "Al", "second_percent": 27, "third": null, "third_percent": 0, "fourth": null, "fourth_percent": 0}, "nominal_atomic_percent": {"Al": 12.65, "O": 53.16, "Zn": 34.19}, "method": "One cell of this glass, which learned potentials quenched from the melt and DFT then relaxed. One cell's values scatter about the glass's. Springs kept the hot anions from pairing. So fast a quench leaves more disorder than a real glass has, and the composition may really crystallise or unmix. VASP then calculated the cells in r²SCAN+rVV10 at one k-point, without spin. A cell counts as relaxed if no force is over 0.15 eV/Å. A learned potential proposes how the ions follow a strain or a field, and directions in which it slides are pinned. That can leave one cell's modulus a fifth too high. The moduli are Voigt's averages, an upper bound. Neighbours are counted within 1.32 times the cation's usual distance to its three nearest anions, and their means are over the cations. The mean bond length averages each kind of bond's median. The formation energy is from the elements' crystals and molecules, whose runs had their own cutoff and k-meshes, with no correction. The electrons' responses are plain r²SCAN's. The spectrum is of independent electrons on a finer mesh, with the empty bands raised by HSE06's shift. Tauc's line is fitted where α is 30,000 to 200,000 per cm, and no gap is given where it ends well below the cells' lowest transitions. The index is at 633 nm, from ε∞ in a finite field, with that spectrum's dispersion.", "check_against_measurements": {"summary": "Against measurements on dense films and bulk glasses of oxides and oxynitrides, this method's mean error, and its root-mean-square error in a change, were: density 1% low and 5% (45 cases); Young's modulus 18% low and 21% (29 cases); index 1% high and 3% (34 cases); dielectric constant κ 3% low and 37% (76 cases); Tauc gap 13% low and 23% (31 cases, and 1 with no value). Over amorphous materials of all sorts, they were 1% high and 2% for 50 bond lengths, and 1% high and 13% for 53 coordination numbers. No formation energy or thermal conductivity was compared.", "properties": {"density": {"bar": "met", "least_change_taken_as_resolved": "12%"}, "Young's modulus": {"bar": "missed, with an error in a change of 21% (23% among films), against a bar of 11% and 64% for predicting no change", "least_change_taken_as_resolved": "26%"}, "refractive index": {"bar": "missed, with an error in a change of 4.1% among films, against a bar of 3.5% and 19% for predicting no change", "least_change_taken_as_resolved": "7%"}, "dielectric constant κ": {"bar": "missed, with an error in a change of 37% (45% among films), against a bar of 15% and 90% for predicting no change", "least_change_taken_as_resolved": "57%"}, "mean bond length": {"bar": "missed, with an error in a change of 2.7% among films, against a bar of 2% and 22% for predicting no change", "least_change_taken_as_resolved": "4%"}, "mean coordination number": {"bar": "missed, with an error in a change of 13% (15% among films), against a bar of 10% and 69% for predicting no change", "least_change_taken_as_resolved": "17%"}}}, "atoms_in_the_cell": {"Al": 12, "O": 51, "Zn": 33}, "density_g_per_cm3": 4.952, "youngs_modulus_gpa": 93.469, "mean_coordination": 4.244, "mean_bond_length_angstrom": 1.928, "formation_energy_ev_per_atom": -2.066, "bulk_modulus_gpa": 96.168, "shear_modulus_gpa": 34.928, "failures": [], "structure_from_the_learned_potential": {"cubic_cell_side_angstrom": 10.366, "positions_angstrom": {"Al": [[7.217, 3.812, 9.193], [1.706, 9.336, 1.84], [5.497, 9.917, 0.248], [1.081, 2.089, 2.189], [5.3, 9.392, 3.508], [1.479, 3.58, 7.69], [8.661, 0.882, 0.25], [3.069, 8.813, 5.826], [8.451, 6.269, 0.605], [0.339, 2.342, 5.371], [8.977, 8.824, 2.288], [3.661, 6.979, 3.732]], "O": [[5.269, 10.289, 1.984], [0.435, 3.022, 3.553], [0.335, 5.871, 3.575], [9.367, 1.154, 4.913], [4.627, 8.433, 10.179], [9.801, 0.086, 9.405], [2.07, 9.912, 0.228], [8.456, 0.094, 1.901], [4.808, 5.831, 0.76], [7.159, 7.002, 5.196], [4.82, 3.15, 1.066], [9.347, 8.697, 4.011], [3.357, 2.5, 3.316], [10.191, 2.325, 7.183], [3.389, 9.643, 7.301], [6.385, 2.121, 3.835], [7.271, 4.886, 2.84], [5.359, 4.734, 5.605], [1.487, 7.85, 8.68], [6.235, 7.218, 7.972], [8.02, 4.519, 7.785], [3.275, 5.291, 3.395], [1.576, 1.027, 5.592], [2.245, 2.147, 8.597], [1.385, 0.399, 2.81], [9.681, 5.174, 1.23], [7.248, 5.202, 10.275], [8.605, 4.015, 5.061], [4.352, 2.162, 6.153], [6.651, 9.92, 4.531], [0.512, 4.555, 8.857], [2.964, 4.659, 7.977], [1.975, 3.114, 1.032], [8.857, 9.114, 7.132], [9.93, 6.505, 6.558], [10.169, 1.893, 0.878], [2.619, 8.024, 2.638], [5.196, 7.66, 3.15], [5.587, 3.346, 8.737], [7.954, 7.484, 1.794], [7.163, 9.956, 9.915], [7.301, 1.348, 7.035], [1.449, 3.719, 5.901], [3.9, 9.745, 4.534], [3.751, 7.227, 5.486], [7.825, 2.286, 9.865], [1.322, 8.611, 5.536], [2.177, 6.078, 0.586], [9.004, 7.225, 9.556], [0.17, 8.436, 1.5], [4.714, 0.749, 9.591]], "Zn": [[9.494, 5.754, 8.317], [0.284, 8.223, 7.215], [5.494, 6.656, 6.268], [7.617, 8.484, 8.622], [3.291, 4.503, 1.457], [7.921, 8.791, 5.468], [5.542, 6.554, 9.554], [0.281, 3.789, 0.238], [0.12, 8.635, 9.855], [7.965, 0.968, 3.616], [5.945, 1.171, 5.612], [3.939, 2.546, 9.784], [6.333, 1.314, 8.698], [5.011, 1.843, 2.415], [1.12, 1.116, 9.811], [6.095, 4.508, 1.39], [2.958, 1.133, 7.059], [0.798, 6.451, 1.807], [9.284, 4.464, 3.18], [8.37, 2.942, 6.683], [6.889, 6.734, 3.279], [0.105, 7.226, 4.811], [0.323, 10.107, 4.621], [9.225, 0.622, 7.493], [8.253, 5.672, 6.033], [2.903, 0.957, 4.223], [1.63, 4.595, 4.227], [4.041, 3.644, 4.655], [3.127, 9.164, 9.102], [3.654, 7.336, 1.052], [6.726, 3.916, 4.45], [2.065, 5.99, 9.018], [4.572, 3.91, 7.235]]}}, "structure_relaxed_by_dft": {"cubic_cell_side_angstrom": 10.34, "positions_angstrom": {"Al": [[7.192, 3.814, 9.165], [1.702, 9.311, 1.853], [5.496, 9.89, 0.25], [1.123, 2.095, 2.192], [5.288, 9.355, 3.502], [1.451, 3.556, 7.671], [8.646, 0.889, 0.248], [3.061, 8.777, 5.823], [8.426, 6.266, 0.598], [0.322, 2.354, 5.35], [8.946, 8.815, 2.281], [3.644, 6.951, 3.734]], "O": [[5.25, 10.248, 1.981], [0.437, 3.022, 3.54], [0.322, 5.858, 3.556], [9.326, 1.169, 4.906], [4.65, 8.396, 10.158], [9.788, 0.085, 9.387], [2.088, 9.888, 0.248], [8.423, 0.104, 1.89], [4.796, 5.81, 0.765], [7.144, 6.987, 5.185], [4.815, 3.136, 1.057], [9.322, 8.686, 3.998], [3.297, 2.478, 3.284], [10.169, 2.342, 7.172], [3.409, 9.617, 7.283], [6.343, 2.116, 3.813], [7.264, 4.862, 2.837], [5.346, 4.715, 5.58], [1.502, 7.84, 8.661], [6.226, 7.206, 7.943], [7.982, 4.526, 7.754], [3.28, 5.262, 3.391], [1.552, 1.03, 5.587], [2.232, 2.133, 8.574], [1.38, 0.4, 2.815], [9.651, 5.164, 1.211], [7.22, 5.205, 10.242], [8.601, 3.995, 5.048], [4.332, 2.149, 6.109], [6.632, 9.891, 4.517], [0.504, 4.546, 8.833], [2.952, 4.627, 7.961], [1.988, 3.099, 0.991], [8.853, 9.094, 7.117], [9.917, 6.482, 6.539], [10.15, 1.891, 0.894], [2.604, 7.992, 2.646], [5.177, 7.626, 3.145], [5.571, 3.328, 8.707], [7.926, 7.476, 1.783], [7.156, 9.95, 9.886], [7.278, 1.328, 7.024], [1.455, 3.711, 5.884], [3.893, 9.7, 4.529], [3.73, 7.188, 5.486], [7.814, 2.3, 9.846], [1.321, 8.59, 5.52], [2.173, 6.084, 0.579], [8.986, 7.221, 9.536], [0.167, 8.423, 1.505], [4.686, 0.74, 9.579]], "Zn": [[9.465, 5.749, 8.3], [0.298, 8.2, 7.202], [5.48, 6.64, 6.246], [7.601, 8.478, 8.586], [3.284, 4.506, 1.426], [7.904, 8.778, 5.465], [5.543, 6.537, 9.534], [0.261, 3.765, 0.228], [0.135, 8.609, 9.837], [7.937, 0.978, 3.6], [5.931, 1.154, 5.596], [3.9, 2.543, 9.762], [6.301, 1.314, 8.679], [4.967, 1.823, 2.396], [1.127, 1.111, 9.806], [6.086, 4.486, 1.396], [2.944, 1.125, 7.041], [0.79, 6.441, 1.793], [9.263, 4.432, 3.153], [8.334, 2.933, 6.674], [6.878, 6.71, 3.273], [0.104, 7.212, 4.791], [0.312, 10.092, 4.606], [9.215, 0.629, 7.48], [8.236, 5.658, 6.01], [2.902, 0.946, 4.244], [1.619, 4.603, 4.223], [4.012, 3.625, 4.628], [3.143, 9.158, 9.088], [3.658, 7.324, 1.061], [6.72, 3.892, 4.449], [2.069, 5.971, 8.988], [4.56, 3.898, 7.208]]}}, "run_times": ["melt and quench on the learned potential PET-MAD-S 1.6 (with VASP's single points, to correct its pressure), 4 runs (96 to 105 atoms): 1,736 to 3,505 s each on 16 vCPUs (AMD EPYC, Intel Xeon).", "r²SCAN+rVV10 relaxation in VASP, 6 runs (96 to 105 atoms): 587 to 1,352 s each on 16 vCPUs (AMD EPYC, Intel Xeon).", "r²SCAN response to a field in VASP, 4 runs (96 to 105 atoms): 1,164 to 2,052 s each on 16 vCPUs (AMD EPYC, Intel Xeon).", "r²SCAN+rVV10 force constants in VASP, 4 runs (96 to 105 atoms): 1,079 to 1,681 s each on 16 vCPUs (AMD EPYC, Intel Xeon).", "r²SCAN+rVV10 elastic constants in VASP, 6 runs (96 to 105 atoms): 1,631 to 2,610 s each on 16 vCPUs (AMD EPYC, Intel Xeon).", "HSE06 levels in VASP, 4 runs (96 to 105 atoms): 161 to 292 s each on 16 vCPUs (AMD EPYC, Intel Xeon).", "r²SCAN optical spectrum in VASP, 4 runs (96 to 105 atoms): 1,023 to 1,717 s each on 16 vCPUs (AMD EPYC, Intel Xeon).", "melt and quench on the learned potential PET-MAD-S 1.6, 2 runs (96 atoms): 3,038 to 3,319 s each on 16 vCPUs (AMD EPYC)."]}